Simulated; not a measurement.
{"formula": "CaTiSiO5", "space_group": "C2/c", "property": "electronic permittivity and Born charges", "method": {"name": "HSE06 perturbation theory, with the ions held, on the structure from r²SCAN", "program": "dft", "known_error": "In our tests of HSE06 on 19 crystals without moments, the electronic permittivity was typically 2% from the measured one, and at worst 35% too low."}, "notes": ["The indices and the reflectance, at normal incidence, hold well below the gap and above the vibrations, and the polarisability is by Clausius and Mossotti's relation. A single permittivity is a mean over directions, and the single index and the reflectance follow from the mean electronic permittivity. The principal indices are listed lowest first, and the birefringence is their spread.", "Tensors have x along a and y in the plane of a and b, and a Born tensor is that of the atom at its site's listed position, with a row for each direction of the field. An element's sites are numbered in the structure's order.", "The structure's stability wasn't tested in HSE06.", "The remaining notes are on the crystal's structure and ground state.", "A measured crystal that otherwise matches it is reported with a distortion to a lower symmetry, which the calculated one lacks.", "In a wide-gap oxide of Ti, V, Nb, Ta, Mo or W, the gap in r²SCAN is typically 0 to 15% below the measured edge of absorption, by our tests."], "values": {"electronic_permittivity": 3.81, "refractive_index": 1.95, "principal_refractive_indices": [1.885, 1.897, 2.066], "birefringence": 0.182, "reflectance_below_the_gap": 0.104, "electronic_polarisability_Å3_per_formula_unit": 10.6, "electronic_permittivity_tensor": [[3.63, 0, -0.23], [0, 3.6, 0], [-0.23, 0, 4.19]], "born_charges_e": [{"site": "Ca", "mean": 2.46, "tensor": [[2.47, 0, 0.13], [0, 2.7, 0], [0.18, 0, 2.2]]}, {"site": "Ti", "mean": 5.98, "tensor": [[5.49, -0.12, -1.32], [0.4, 4.74, 0.13], [-0.79, 1.23, 7.72]]}, {"site": "Si", "mean": 3.61, "tensor": [[3.39, 0, 0.77], [0, 3.99, 0], [-0.23, 0, 3.46]]}, {"site": "O1", "mean": -3.12, "tensor": [[-1.97, 0, 1.95], [0, -1.88, 0], [1.91, 0, -5.52]]}, {"site": "O2", "mean": -2.17, "tensor": [[-1.82, 0.23, 0.14], [0.17, -2.71, -0.72], [0.19, -0.7, -1.99]]}, {"site": "O3", "mean": -2.29, "tensor": [[-2.87, -0.65, -0.9], [-0.71, -2.07, -0.38], [-0.72, -0.42, -1.94]]}]}, "measured": ["Measured: refractive index 1.9 (sphene (titanite), at 589 nm, least principal value).", "Measured: refractive index 1.9089 (titanite, single crystal, at 486.1 nm, middle principal value).", "Measured: refractive index 1.907 (sphene (titanite), at 589 nm, middle principal value).", "Measured on CaTiSiO5 (titanite, P21/c): size of the birefringence 0.141 (at 589 nm, mean birefringence).", "Measured on CaTiSiO5 (sphene): size of the birefringence 0.134 (at 589 nm).", "Measured on CaTiSiO5 (titanite, P21/c): size of the birefringence 0.12 (single crystal, natural gem)."], "structure": {"cell": {"a": 6.574, "b": 8.698, "c": 7.038, "beta": 113.81}, "sites": [["Ca", "4e", 0, 0.3296, 0.25], ["Ti", "4a", 0, 0, 0], ["Si", "4e", 0, 0.681, 0.25], ["O", "4e", 0, 0.0702, 0.25], ["O", "8f", 0.1013, 0.2125, 0.6169], ["O", "8f", 0.1853, 0.4352, 0.9102]], "relaxed_in": "r²SCAN", "starting_structure": "a measured one from the Crystallography Open Database"}, "ground_state": {"method": "r²SCAN", "program": "dft", "energy_above_hull_meV_per_atom": 0, "magnetic_order": "none"}, "notes_on_the_results": {"notes": ["The remaining notes are on the crystal's structure and ground state.", "The crystal's relaxation began in space group P2_1/c with 32 atoms in the primitive cell, and ended within 0.03 Å of the higher symmetry of space group C2/c."]}, "run_times": {"this_property": ["HSE06 single point (16 atoms, 16 k-points): 11 s on 16 vCPUs (AMD EPYC).", "HSE06 DFPT permittivity and Born charges with their ground state (16 atoms, 16 k-points, further k-points of its own for the field's response): 47 s on 16 vCPUs (AMD EPYC).", "Together these used 15 vCPU-minutes."]}}